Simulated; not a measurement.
{"formula": "Rb3CdB5O10", "space_group": "P2_1/c", "property": "elastic stiffness", "method": {"name": "r²SCAN, from the stresses under strains of about 1% with the atoms relaxed, at 0 K", "program": "dft", "known_error": "In our tests of r²SCAN on semiconductors and insulators without moments, the bulk modulus was typically 6% from the measured one (167 crystals), and the shear modulus 4%, mostly too high (57)."}, "notes": ["The constants are the independent ones, in Voigt's notation, with x along a and y in the plane of a and b.", "The first three moduli are a polycrystal's, as Hill's means of Reuss's and Voigt's bounds, and they give the sound speeds and the Debye temperature. The hydrostatic bulk modulus is a single crystal's, in the limit of zero pressure. The minimum conductivity is Cahill's estimate of what vibrations alone would carry in the same solid fully disordered, at high temperature, and isn't the crystal's.", "An elastically stable crystal can still have unstable vibrations.", "The remaining notes are on the crystal's structure and ground state.", "The gap in r²SCAN is typically 20 to 30% too narrow, by our tests."], "caution": "Some of these results are doubtful; see the notes after them.", "values": {"bulk_modulus_GPa": 31.4, "shear_modulus_GPa": 9.3, "young_modulus_GPa": 25.4, "poisson_ratio": 0.37, "elastically_stable": true, "elastic_constants_GPa": {"C11": 44.6, "C12": 23.3, "C13": 29.0, "C22": 36.7, "C23": 25.2, "C33": 53.1, "C44": 8.0, "C55": 20.6, "C66": 11.3, "C15": 7.4, "C25": -1.7, "C35": -15.2, "C46": 1.9}, "density_g_per_cm3": 3.38, "hydrostatic_bulk_modulus_GPa": 30.6, "bulk_modulus_bounds_GPa": [30.6, 32.2], "shear_modulus_bounds_GPa": [6.8, 11.8], "universal_anisotropy_index": 3.7, "bulk_over_shear_modulus": 3.38, "young_moduli_along_x_y_z_GPa": [12.8, 21.6, 12.8], "linear_compressibilities_along_x_y_z_per_TPa": [7.68, 17.3, 7.66], "longitudinal_sound_speed_km_per_s": 3.6, "transverse_sound_speed_km_per_s": 1.66, "mean_sound_speed_km_per_s": 1.87, "debye_temperature_K": 225, "minimum_lattice_thermal_conductivity_W_per_m_K": 0.63}, "structure": {"cell": {"a": 7.958, "b": 20.168, "c": 8.374, "beta": 121.59}, "sites": [["Rb", "4e", 0.1649, 0.079, 0.0111], ["Rb", "4e", 0.185, 0.0634, 0.4716], ["Rb", "4e", 0.2183, 0.7456, 0.202], ["Cd", "4e", 0.3335, 0.6068, 0.0076], ["B", "4e", 0.1101, 0.1904, 0.7121], ["B", "4e", 0.3173, 0.5801, 0.3575], ["B", "4e", 0.3204, 0.5772, 0.6535], ["B", "4e", 0.35, 0.2183, 0.3303], ["B", "4e", 0.4725, 0.1627, 0.8854], ["O", "4e", 0.0762, 0.671, 0.8655], ["O", "4e", 0.1534, 0.2413, 0.2331], ["O", "4e", 0.2511, 0.553, 0.471], ["O", "4e", 0.2518, 0.5541, 0.1875], ["O", "4e", 0.2707, 0.5449, 0.7633], ["O", "4e", 0.2626, 0.1457, 0.7753], ["O", "4e", 0.3805, 0.1528, 0.3474], ["O", "4e", 0.4305, 0.6345, 0.7088], ["O", "4e", 0.4424, 0.6337, 0.4257], ["O", "4e", 0.5005, 0.7351, 0.5982]], "relaxed_in": "r²SCAN", "starting_structure": "a calculated one from the Materials Project"}, "ground_state": {"method": "r²SCAN", "program": "dft", "energy_above_hull_meV_per_atom": 0, "magnetic_order": "none"}, "notes_on_the_results": {"notes": ["The crystal is so anisotropic that its polycrystal's shear modulus, and what follows from that, is only a rough guide."]}, "run_times": {"this_property": ["r²SCAN relaxation in a fixed cell for the elastic constants, 9 runs (76 atoms, 20 k-points): from 60 s (3 steps) to 6.7 min (6 steps) on 16 vCPUs (Intel Xeon), summing to 22 min."]}}